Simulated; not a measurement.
{"material": "amorphous SiO₂/largely crystalline HfO₂ with an oxide layer of 50% Sc and 50% Y", "family": "dipole layers between amorphous silica and largely crystalline hafnia", "design": {"dopant": "Y", "codopant": "Sc", "share": 50}, "added_cations_1e14_per_cm2": {"Sc": 3.63, "Y": 3.63}, "method": "Learned potentials made this structure. NEP89 quenched the two films, and PET-MAD relaxed them, and then, with every mass set to 25 u, melted the middle of the stack at 5000 K, held it at 3200 K for 4.5 ps, cooled it to 1400 K in 9 ps and then to 100 K, and relaxed it. r²SCAN at 500 eV (PAW, Γ point, dipole correction) then relaxed it for up to 12 steps, towards 0.12 eV/Å. Atoms tagged 0 stayed where the potentials put them, and those tagged 2 moved as one body. The undoped stacks' and crystalline oxides' values were calculated beforehand in the DFT code, with the same PAW files. A threshold shift is the vacuum step of a blank, which is the same stack with a layer of HfO₂, less this stack's.", "check_against_measurements": "This method missed its check: for six elements, differences between mean shifts were 0.32 V off, where 0.25 was allowed and predicting no change gives 0.44. That supports a large change's direction, and not its size. The other quantities are unchecked. Measured with Sc alone, in other stacks: −0.05 V for a whole film of its oxide, with fixed charge taken out (Adachi et al., ECS Transactions 11(4), 157, 2007). Measured with Y alone, in other stacks: −0.14 V for 0.1 nm of its oxide, and −0.22 V for 0.7 nm (Zheng et al., IEEE Transactions on Electron Devices, 2022).", "limits": "There is no silicon channel, gate metal or fixed charge, and the layer was put at the interface by hand. The potentials have no explicit long-range electrostatics. PET-MAD's energies favour large dipoles more than r²SCAN's do, so it probably exaggerates differences between layers. The slab's free faces can set its gap. The melt's height is fixed by an assumed volume for each oxide, which the added thickness mostly repeats.", "note": "This is one small glass. Its step scatters from glass to glass by 0.6 to 1.2 V, depending on the layer, so only the mean of many is a prediction. A state's shares are as the DFT code divides it among the atoms, and another division would give other shares.", "zero_of_the_shifts": "The blank only adds HfO₂ to HfO₂, which should shift nothing, yet its vacuum step lies 0.26 ± 0.05 V from that of the stack with no layer, for an unknown cause. So the zero of these shifts is unsure by about that much, and those from the blank were mostly more negative than the measured ones.", "threshold_shift_of_all_cells_V": {"mean": -0.287, "standard_error": 0.081, "cells": 128, "mean_from_the_stack_with_no_layer": -0.023}, "r2SCAN": {"vacuum_step_hafnia_less_silica_eV": -0.61, "slab_gap_eV": 4.439, "highest_filled_state_shares": {"O": 0.94, "Si": 0.0, "Hf": 0.04, "Y": 0.01, "Sc": 0.01}, "lowest_empty_state_shares": {"O": 0.4, "Si": 0.0, "Hf": 0.59, "Y": 0.0, "Sc": 0.0}, "threshold_shift_V": -1.22, "largest_force_left_eV_per_angstrom": 0.114, "dopants": {"Sc": {"effective_coordination_number": 4.23, "oxygen_bond_angstrom": 2.052, "share_of_its_oxygens_on_Si": 0.39, "share_of_its_oxygens_on_Hf": 0.78}, "Y": {"effective_coordination_number": 5.61, "oxygen_bond_angstrom": 2.29, "share_of_its_oxygens_on_Si": 0.24, "share_of_its_oxygens_on_Hf": 0.76}}, "Si_O_Si_bridges": 42, "oxygens_on_one_Si": 12, "O_O_bonds": 0}, "structure_from_the_learned_potentials": {"cell_angstrom": [10.5, 10.5, 29.0], "elements": "O O Si O O Si O O O O Si Si O Si O O Si Si Si O Si O O O Si Si O O O O Si Si O O O O Si O O O O O Si O Si Si O Si O O O O Si O O O O O O O O Si O Si Si Si O O Si O O O O O Hf O O O O O O Hf Hf Hf Hf O Hf Hf O O O O O O O Hf O Hf O O O O O O Hf O Hf Hf O O Hf O Hf O O O O O Hf Hf Hf O O Hf O O O Hf O O O Hf Hf O O Hf O O O O Hf Hf O O Y Y O O O Sc O Y O O O O O Sc O Y Sc O Sc O", "tags": "10011100110111100111001010010100011010000001010000110001011001111111010121122121211112211111222221211221122211222122111111112222111221221211222211111111111111111111", "positions_angstrom": [[8.976, 6.213, 13.289], [4.109, 6.675, 7.469], [1.584, 4.051, 7.992], [9.072, 10.026, 12.292], [7.125, 5.484, 11.369], [1.201, 4.362, 11.121], [2.352, 7.379, 5.716], [8.678, 5.124, 7.609], [3.57, 2.037, 10.346], [8.753, 3.482, 9.702], [1.629, 8.667, 6.436], [7.445, 5.706, 12.97], [7.345, 4.274, 13.755], [1.624, 8.87, 9.634], [10.281, 4.32, 14.69], [1.655, 8.47, 8.063], [7.398, 9.168, 8.525], [1.634, 7.13, 12.031], [9.35, 10.05, 10.688], [5.427, 1.754, 12.477], [3.836, 0.393, 6.294], [2.869, 3.189, 7.524], [2.912, 6.457, 12.834], [0.127, 3.354, 7.828], [3.657, 5.043, 12.56], [7.943, 5.652, 6.245], [7.91, 9.407, 5.425], [0.115, 9.217, 10.126], [6.96, 10.434, 7.605], [2.173, 7.698, 10.589], [5.672, 6.67, 7.889], [6.789, 10.482, 5.984], [5.194, 10.15, 5.744], [2.636, 10.121, 9.869], [0.919, 8.229, 12.92], [5.534, 3.272, 6.65], [9.585, 5.824, 14.75], [0.074, 8.82, 5.948], [6.182, 8.06, 8.585], [6.534, 6.389, 6.558], [7.602, 4.289, 5.373], [2.514, 9.981, 6.042], [3.943, 3.288, 6.295], [5.35, 0.517, 10.14], [9.007, 8.393, 6.151], [6.238, 8.19, 14.509], [3.984, 0.674, 7.9], [2.973, 6.073, 6.463], [8.116, 2.613, 7.276], [3.692, 1.853, 5.54], [0.111, 3.228, 11.475], [1.696, 4.326, 9.597], [9.042, 3.619, 8.124], [3.614, 4.779, 5.641], [7.008, 1.477, 5.34], [4.553, 5.24, 11.218], [8.846, 6.849, 5.598], [2.424, 3.954, 12.166], [8.319, 2.239, 12.144], [8.65, 8.45, 7.75], [5.913, 5.393, 8.857], [3.815, 0.632, 9.489], [9.641, 1.08, 10.192], [9.278, 2.497, 10.882], [5.137, 1.994, 10.924], [5.928, 4.873, 10.426], [6.479, 6.895, 13.529], [5.973, 3.246, 10.329], [7.038, 2.917, 6.11], [7.944, 9.56, 9.993], [1.665, 5.462, 7.214], [2.83, 9.429, 16.324], [0.388, 6.035, 23.654], [0.097, 1.564, 13.988], [0.682, 4.527, 19.617], [8.029, 7.776, 21.645], [5.308, 0.78, 21.84], [10.195, 4.651, 17.786], [8.073, 2.524, 23.599], [5.362, 5.903, 20.066], [0.383, 2.535, 23.659], [1.262, 4.79, 16.446], [0.255, 7.71, 19.622], [8.497, 6.023, 17.791], [6.251, 4.043, 19.91], [0.381, 9.537, 23.66], [6.781, 4.275, 23.226], [5.813, 7.834, 19.521], [10.141, 2.605, 19.92], [9.823, 0.863, 17.904], [0.723, 5.828, 11.578], [9.987, 9.565, 20.1], [8.029, 4.273, 21.641], [8.073, 9.521, 23.605], [5.308, 4.28, 21.836], [1.531, 7.786, 23.231], [0.058, 0.783, 21.843], [3.327, 9.673, 18.316], [2.778, 7.792, 21.644], [2.221, 0.925, 18.731], [7.084, 9.417, 19.143], [8.028, 0.772, 21.647], [5.308, 7.784, 21.838], [4.685, 0.614, 17.847], [3.934, 10.057, 14.783], [0.056, 7.785, 21.844], [4.193, 2.531, 22.126], [6.779, 7.776, 23.23], [7.466, 8.723, 15.379], [1.556, 6.25, 19.827], [1.529, 0.785, 23.234], [8.078, 6.02, 23.6], [9.444, 2.53, 22.128], [2.054, 3.982, 18.316], [5.632, 2.529, 23.654], [2.824, 9.537, 23.604], [4.307, 7.829, 18.222], [7.3, 2.262, 19.729], [8.503, 2.456, 17.982], [0.433, 0.761, 19.504], [8.966, 2.715, 14.202], [6.812, 7.012, 17.983], [7.229, 0.981, 17.559], [6.113, 0.664, 19.28], [2.779, 4.283, 21.64], [2.829, 6.035, 23.595], [2.826, 2.538, 23.602], [9.446, 6.029, 22.128], [10.355, 9.427, 15.6], [5.68, 9.53, 13.646], [9.49, 6.008, 19.948], [9.442, 9.532, 22.131], [6.778, 0.775, 23.231], [4.75, 2.718, 19.771], [5.635, 6.029, 23.65], [4.196, 6.032, 22.122], [0.375, 6.554, 15.415], [0.058, 4.28, 21.842], [4.912, 4.255, 16.76], [4.593, 9.6, 20.02], [1.534, 4.283, 23.229], [4.192, 9.533, 22.129], [5.631, 9.528, 23.657], [2.779, 0.789, 21.647], [3.566, 2.585, 17.606], [2.272, 2.273, 13.907], [2.528, 6.315, 16.658], [2.378, 0.039, 13.714], [8.397, 5.906, 15.843], [7.049, 0.499, 12.829], [1.492, 8.813, 18.484], [5.793, 3.146, 14.952], [7.372, 1.412, 14.43], [4.295, 4.279, 13.802], [4.888, 7.882, 15.386], [4.192, 1.477, 15.173], [8.379, 2.982, 16.104], [4.495, 6.371, 16.783], [2.151, 3.168, 15.82], [8.437, 9.594, 17.072], [0.263, 9.94, 13.74], [9.742, 7.715, 17.829], [1.09, 8.18, 16.482], [7.551, 4.354, 18.426]]}, "structure_after_r2SCAN": {"cell_angstrom": [10.5, 10.5, 29.0], "elements": "O O Si O O Si O O O O Si Si O Si O O Si Si Si O Si O O O Si Si O O O O Si Si O O O O Si O O O O O Si O Si Si O Si O O O O Si O O O O O O O O Si O Si Si Si O O Si O O O O O Hf O O O O O O Hf Hf Hf Hf O Hf Hf O O O O O O O Hf O Hf O O O O O O Hf O Hf Hf O O Hf O Hf O O O O O Hf Hf Hf O O Hf O O O Hf O O O Hf Hf O O Hf O O O O Hf Hf O O Y Y O O O Sc O Y O O O O O Sc O Y Sc O Sc O", "tags": "10011100110111100111001010010100011010000001010000110001011001111111010121122121211112211111222221211221122211222122111111112222111221221211222211111111111111111111", "positions_angstrom": [[8.936, 6.124, 13.021], [4.109, 6.675, 7.469], [1.584, 4.051, 7.992], [9.084, 9.977, 12.186], [7.202, 5.397, 11.165], [1.304, 4.32, 11.113], [2.352, 7.379, 5.716], [8.678, 5.124, 7.609], [3.569, 2.0, 10.339], [8.821, 3.459, 9.702], [1.629, 8.667, 6.436], [7.416, 5.589, 12.769], [7.308, 4.134, 13.5], [1.648, 8.823, 9.633], [10.144, 4.209, 14.473], [1.655, 8.47, 8.063], [7.398, 9.168, 8.525], [1.68, 7.07, 12.009], [9.393, 10.02, 10.602], [5.491, 1.785, 12.412], [3.836, 0.393, 6.294], [2.869, 3.189, 7.524], [2.99, 6.459, 12.793], [0.127, 3.354, 7.828], [3.764, 5.051, 12.601], [7.943, 5.652, 6.245], [7.91, 9.407, 5.425], [0.124, 9.125, 10.095], [6.96, 10.434, 7.605], [2.205, 7.641, 10.561], [5.672, 6.67, 7.889], [6.789, 10.482, 5.984], [5.194, 10.15, 5.744], [2.631, 10.091, 9.872], [0.934, 8.139, 12.894], [5.534, 3.272, 6.65], [9.469, 5.725, 14.496], [0.074, 8.82, 5.948], [6.182, 8.06, 8.585], [6.534, 6.389, 6.558], [7.602, 4.289, 5.373], [2.514, 9.981, 6.042], [3.943, 3.288, 6.295], [5.346, 0.469, 10.135], [9.007, 8.393, 6.151], [6.146, 8.11, 14.163], [3.984, 0.674, 7.9], [2.973, 6.073, 6.463], [8.116, 2.613, 7.276], [3.692, 1.853, 5.54], [0.261, 3.117, 11.427], [1.762, 4.322, 9.583], [9.042, 3.619, 8.124], [3.614, 4.779, 5.641], [7.008, 1.477, 5.34], [4.626, 5.151, 11.231], [8.846, 6.849, 5.598], [2.54, 3.953, 12.16], [8.38, 2.146, 12.009], [8.65, 8.45, 7.75], [5.913, 5.393, 8.857], [3.812, 0.593, 9.489], [9.768, 1.029, 10.099], [9.397, 2.436, 10.814], [5.152, 1.974, 10.868], [5.943, 4.794, 10.359], [6.402, 6.769, 13.259], [5.978, 3.177, 10.182], [7.038, 2.917, 6.11], [7.94, 9.6, 9.973], [1.665, 5.462, 7.214], [2.623, 9.336, 15.847], [0.015, 5.986, 23.136], [0.058, 1.482, 13.854], [0.414, 4.477, 19.222], [7.655, 7.728, 21.127], [4.935, 0.732, 21.322], [9.972, 4.624, 17.384], [7.699, 2.476, 23.082], [4.787, 5.872, 19.55], [0.01, 2.486, 23.141], [1.149, 4.697, 16.149], [0.018, 7.669, 19.179], [8.263, 5.964, 17.459], [5.555, 4.043, 19.007], [0.008, 9.489, 23.143], [6.407, 4.227, 22.709], [5.51, 7.761, 19.106], [9.752, 2.546, 19.445], [9.613, 0.897, 17.439], [0.781, 5.758, 11.581], [9.696, 9.54, 19.567], [7.655, 4.225, 21.124], [7.699, 9.473, 23.088], [4.934, 4.232, 21.319], [1.157, 7.738, 22.714], [-0.316, 0.734, 21.325], [3.082, 9.6, 17.844], [2.405, 7.743, 21.127], [1.94, 0.807, 18.242], [6.8, 9.288, 18.708], [7.655, 0.724, 21.129], [4.934, 7.735, 21.321], [4.469, 0.491, 17.382], [3.848, 9.952, 14.406], [-0.318, 7.737, 21.327], [3.819, 2.483, 21.608], [6.406, 7.728, 22.712], [7.363, 8.664, 15.016], [1.305, 6.181, 19.269], [1.155, 0.737, 22.717], [7.704, 5.972, 23.082], [9.07, 2.482, 21.611], [1.76, 3.801, 17.961], [5.258, 2.48, 23.136], [2.45, 9.488, 23.087], [4.09, 7.823, 17.719], [6.762, 2.302, 19.26], [8.198, 2.442, 17.733], [0.163, 0.73, 19.055], [8.893, 2.599, 14.041], [6.427, 6.765, 17.576], [7.023, 0.889, 17.235], [5.824, 0.562, 18.886], [2.406, 4.235, 21.123], [2.456, 5.987, 23.077], [2.453, 2.49, 23.085], [9.072, 5.981, 21.61], [10.202, 9.396, 15.332], [5.607, 9.423, 13.246], [9.234, 6.002, 19.485], [9.068, 9.484, 21.614], [6.404, 0.727, 22.714], [4.22, 2.534, 19.364], [5.262, 5.981, 23.133], [3.822, 5.984, 21.605], [0.261, 6.445, 15.125], [-0.316, 4.232, 21.325], [4.883, 4.017, 17.028], [4.288, 9.519, 19.55], [1.16, 4.235, 22.712], [3.818, 9.484, 21.612], [5.257, 9.48, 23.14], [2.405, 0.741, 21.13], [3.251, 2.382, 17.265], [2.17, 2.148, 13.608], [2.49, 6.141, 16.287], [2.34, -0.029, 13.288], [8.225, 5.847, 15.502], [7.051, 0.342, 12.608], [1.283, 8.713, 18.037], [5.828, 2.903, 14.773], [7.39, 1.178, 14.236], [4.439, 4.421, 13.891], [4.777, 7.864, 15.018], [4.088, 1.372, 14.83], [8.0, 2.989, 15.827], [4.427, 6.349, 16.438], [2.096, 3.142, 15.449], [8.298, 9.602, 16.715], [0.228, 9.909, 13.541], [9.479, 7.676, 17.422], [0.923, 8.087, 16.089], [7.4, 4.324, 18.17]]}, "run_times": ["melt and quench of 2 cells with the learned potential PET-MAD, 64 runs (164 atoms): 2,066 to 5,312 s each on 4 vCPUs (AMD EPYC, Intel Xeon).", "r²SCAN relaxation, 128 runs (164 atoms): 88 to 698 s each on 16 vCPUs (AMD EPYC, Intel Xeon).", "HSE06 single point, 4 runs (164 atoms): 453 to 908 s each on 16 vCPUs (AMD EPYC, Intel Xeon)."]}